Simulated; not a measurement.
{"material": "amorphous SiO₂/largely crystalline HfO₂ with an oxide layer of 50% La and 50% Zr", "family": "dipole layers between amorphous silica and largely crystalline hafnia", "design": {"dopant": "Zr", "codopant": "La", "share": 50}, "added_cations_1e14_per_cm2": {"La": 3.63, "Zr": 3.63}, "method": "Learned potentials made this structure. NEP89 quenched the two films, and PET-MAD relaxed them, and then, with every mass set to 25 u, melted the middle of the stack at 5000 K, held it at 3200 K for 4.5 ps, cooled it to 1400 K in 9 ps and then to 100 K, and relaxed it. r²SCAN at 500 eV (PAW, Γ point, dipole correction) then relaxed it for up to 12 steps, towards 0.12 eV/Å. Atoms tagged 0 stayed where the potentials put them, and those tagged 2 moved as one body. The undoped stacks' and crystalline oxides' values were calculated beforehand in the DFT code, with the same PAW files. A threshold shift is the vacuum step of a blank, which is the same stack with a layer of HfO₂, less this stack's.", "check_against_measurements": "This method missed its check: for six elements, differences between mean shifts were 0.32 V off, where 0.25 was allowed and predicting no change gives 0.44. That supports a large change's direction, and not its size. The other quantities are unchecked. No measured shift was compared for Zr.", "limits": "There is no silicon channel, gate metal or fixed charge, and the layer was put at the interface by hand. The potentials have no explicit long-range electrostatics. PET-MAD's energies favour large dipoles more than r²SCAN's do, so it probably exaggerates differences between layers. The slab's free faces can set its gap. The melt's height is fixed by an assumed volume for each oxide, which the added thickness mostly repeats.", "note": "This is one small glass. Its step scatters from glass to glass by 0.6 to 1.2 V, depending on the layer, so only the mean of many is a prediction. A state's shares are as the DFT code divides it among the atoms, and another division would give other shares.", "zero_of_the_shifts": "The blank only adds HfO₂ to HfO₂, which should shift nothing, yet its vacuum step lies 0.26 ± 0.05 V from that of the stack with no layer, for an unknown cause. So the zero of these shifts is unsure by about that much, and those from the blank were mostly more negative than the measured ones.", "threshold_shift_of_all_cells_V": {"mean": -0.437, "standard_error": 0.067, "cells": 128, "mean_from_the_stack_with_no_layer": -0.173}, "r2SCAN": {"vacuum_step_hafnia_less_silica_eV": -2.676, "slab_gap_eV": 3.086, "highest_filled_state_shares": {"Si": 0.0, "O": 0.95, "Hf": 0.01, "Zr": 0.01, "La": 0.02}, "lowest_empty_state_shares": {"Si": 0.0, "O": 0.46, "Hf": 0.53, "Zr": 0.0, "La": 0.01}, "threshold_shift_V": 0.744, "largest_force_left_eV_per_angstrom": 0.098, "dopants": {"La": {"effective_coordination_number": 5.06, "oxygen_bond_angstrom": 2.41, "share_of_its_oxygens_on_Si": 0.25, "share_of_its_oxygens_on_Hf": 0.65}, "Zr": {"effective_coordination_number": 5.04, "oxygen_bond_angstrom": 2.072, "share_of_its_oxygens_on_Si": 0.28, "share_of_its_oxygens_on_Hf": 0.56}}, "Si_O_Si_bridges": 43, "oxygens_on_one_Si": 10, "O_O_bonds": 0}, "structure_from_the_learned_potentials": {"cell_angstrom": [10.5, 10.5, 30.0], "elements": "Si O O O O Si Si O O O Si O Si O O Si Si O Si Si O O O O O O O Si O O Si O O O O O O O Si O Si Si O O Si O Si O O O O Si O O O O Si O O O Si O O Si O O Si O O Si Si Si O Hf Hf O O O O O O O O Hf O Hf O O O O O Hf O Hf O Hf O O O O O Hf Hf O O Hf Hf O O O O O Hf Hf O O O O Hf Hf O O O O Hf Hf O O O O Hf Hf O O Hf Hf O Hf Hf O O O Hf O O O O Zr O O La O La O Zr O Zr La O La Zr O O O O O", "tags": "0000010110110111001010101011001011000011011001010110110111100001101001002212221211111122212121211221211122121112221111221221121112222221122122111111111111111111111111", "positions_angstrom": [[2.89, 8.423, 6.07], [7.888, 6.806, 6.418], [8.286, 2.009, 7.397], [9.665, 8.575, 5.922], [4.387, 8.602, 5.495], [7.272, 5.546, 12.816], [6.776, 9.222, 8.952], [4.244, 3.509, 10.046], [5.443, 6.769, 15.655], [8.072, 8.752, 8.088], [0.544, 1.694, 13.026], [10.05, 4.477, 10.79], [1.938, 3.24, 7.137], [7.341, 10.423, 9.918], [1.358, 8.346, 12.407], [9.119, 5.733, 10.279], [1.843, 8.073, 8.611], [3.144, 2.26, 6.658], [0.027, 7.361, 12.333], [1.388, 6.0, 6.612], [6.037, 1.905, 10.855], [4.971, 0.527, 5.905], [1.699, 0.577, 13.275], [1.742, 9.541, 5.713], [9.918, 7.086, 10.799], [8.966, 5.626, 8.607], [4.581, 7.365, 11.895], [0.745, 4.546, 11.918], [0.643, 9.047, 8.07], [0.4, 2.81, 6.833], [0.65, 1.097, 10.293], [2.182, 4.626, 6.374], [3.6, 9.635, 11.23], [5.801, 4.873, 13.098], [7.006, 9.18, 5.66], [5.868, 2.868, 6.349], [1.496, 6.551, 8.144], [10.315, 5.756, 6.315], [2.101, 9.055, 11.16], [5.894, 8.293, 9.954], [8.16, 8.385, 6.494], [6.811, 0.55, 11.361], [4.19, 1.189, 14.549], [10.125, 0.452, 6.442], [8.85, 5.644, 6.983], [2.018, 1.958, 10.578], [0.329, 9.528, 6.532], [1.127, 10.073, 10.401], [4.987, 1.571, 8.409], [7.696, 0.957, 12.615], [2.217, 7.833, 10.118], [9.874, 1.693, 7.414], [10.253, 1.337, 11.621], [3.134, 8.164, 18.724], [2.157, 7.042, 5.635], [5.927, 9.828, 12.018], [4.997, 8.753, 11.24], [2.158, 4.593, 11.118], [3.883, 8.458, 14.524], [5.635, 9.435, 7.825], [4.702, 1.822, 6.816], [6.578, 3.609, 8.711], [3.113, 8.473, 7.687], [6.98, 7.273, 15.278], [7.747, 5.689, 11.232], [1.97, 3.516, 8.722], [2.648, 3.4, 10.153], [10.328, 1.296, 8.899], [8.047, 4.34, 6.519], [5.506, 2.651, 9.528], [7.188, 3.207, 7.241], [5.518, 9.542, 6.212], [3.478, 2.186, 22.677], [10.477, 0.716, 24.071], [10.213, 1.982, 16.33], [6.973, 2.186, 22.682], [5.222, 4.673, 24.447], [5.228, 7.115, 24.498], [5.139, 8.391, 20.811], [5.229, 9.923, 24.444], [8.073, 6.386, 16.017], [1.724, 8.714, 20.9], [9.167, 0.82, 20.501], [3.502, 9.484, 20.18], [0.103, 2.421, 18.281], [3.45, 2.066, 20.314], [10.474, 4.714, 22.49], [10.472, 7.437, 22.685], [10.482, 9.965, 22.486], [8.95, 3.786, 20.842], [1.73, 9.92, 24.441], [10.491, 9.713, 20.284], [3.474, 4.715, 22.492], [1.195, 7.522, 17.649], [10.475, 2.189, 22.684], [9.396, 4.964, 15.445], [1.877, 1.079, 16.178], [3.475, 7.435, 22.688], [8.723, 4.674, 24.446], [9.057, 8.145, 20.864], [6.98, 7.433, 22.679], [4.086, 8.104, 16.723], [9.796, 6.125, 20.75], [0.634, 3.737, 15.56], [1.729, 1.862, 24.494], [3.478, 0.716, 24.069], [6.622, 7.637, 19.622], [8.721, 7.118, 24.505], [7.172, 9.708, 19.464], [3.669, 3.496, 15.947], [8.693, 3.371, 16.27], [3.481, 9.96, 22.487], [6.976, 5.967, 24.074], [8.724, 3.304, 22.973], [5.845, 8.07, 17.922], [4.316, 10.074, 16.636], [10.054, 1.503, 14.275], [5.673, 1.897, 16.726], [6.974, 0.718, 24.073], [8.725, 8.553, 22.97], [1.384, 0.821, 20.404], [1.723, 4.67, 24.446], [8.729, 9.926, 24.438], [1.775, 3.355, 20.845], [6.872, 4.255, 20.268], [1.725, 8.551, 22.97], [4.982, 0.704, 20.799], [5.04, 3.446, 20.908], [2.062, 8.624, 16.282], [5.223, 1.867, 24.5], [5.224, 3.306, 22.972], [5.228, 8.552, 22.971], [1.719, 7.112, 24.5], [6.976, 9.963, 22.489], [10.47, 5.966, 24.076], [6.986, 0.761, 20.62], [7.139, 8.868, 15.438], [1.726, 3.304, 22.97], [3.472, 5.965, 24.077], [2.928, 6.124, 17.34], [8.723, 1.866, 24.499], [6.976, 4.711, 22.491], [0.018, 2.36, 20.165], [0.402, 6.168, 16.381], [6.921, 7.006, 13.607], [5.589, 5.779, 19.688], [3.452, 0.58, 18.902], [2.248, 4.894, 15.81], [3.457, 3.177, 18.679], [9.483, 8.022, 13.314], [5.579, 2.878, 14.65], [8.886, 0.458, 16.344], [3.292, 5.385, 19.675], [8.419, 4.8, 13.678], [3.67, 1.699, 17.076], [7.024, 2.41, 19.521], [4.534, 6.68, 13.708], [8.74, 10.023, 14.062], [0.055, 8.904, 18.521], [6.799, 10.438, 17.192], [2.827, 10.296, 14.794], [0.5, 5.866, 12.834], [0.884, 3.274, 12.891], [2.974, 5.606, 14.16], [8.063, 6.0, 19.764], [0.765, 6.174, 19.542]]}, "structure_after_r2SCAN": {"cell_angstrom": [10.5, 10.5, 30.0], "elements": "Si O O O O Si Si O O O Si O Si O O Si Si O Si Si O O O O O O O Si O O Si O O O O O O O Si O Si Si O O Si O Si O O O O Si O O O O Si O O O Si O O Si O O Si O O Si Si Si O Hf Hf O O O O O O O O Hf O Hf O O O O O Hf O Hf O Hf O O O O O Hf Hf O O Hf Hf O O O O O Hf Hf O O O O Hf Hf O O O O Hf Hf O O O O Hf Hf O O Hf Hf O Hf Hf O O O Hf O O O O Zr O O La O La O Zr O Zr La O La Zr O O O O O", "tags": "0000010110110111001010101011001011000011011001010110110111100001101001002212221211111122212121211221211122121112221111221221121112222221122122111111111111111111111111", "positions_angstrom": [[2.89, 8.423, 6.07], [7.888, 6.806, 6.418], [8.286, 2.009, 7.397], [9.665, 8.575, 5.922], [4.387, 8.602, 5.495], [7.353, 5.405, 12.746], [6.776, 9.222, 8.952], [4.246, 3.541, 10.028], [5.518, 6.592, 15.576], [8.072, 8.752, 8.088], [0.569, 1.613, 12.962], [10.095, 4.446, 10.76], [1.938, 3.24, 7.137], [7.318, 10.444, 9.924], [1.408, 8.313, 12.388], [9.169, 5.705, 10.253], [1.843, 8.073, 8.611], [3.144, 2.26, 6.658], [0.08, 7.324, 12.317], [1.388, 6.0, 6.612], [5.94, 1.877, 10.85], [4.971, 0.527, 5.905], [1.733, 0.506, 13.183], [1.742, 9.541, 5.713], [9.976, 7.051, 10.786], [8.966, 5.626, 8.607], [4.673, 7.267, 11.863], [0.764, 4.508, 11.907], [0.643, 9.047, 8.07], [0.4, 2.81, 6.833], [0.679, 1.07, 10.263], [2.182, 4.626, 6.374], [3.68, 9.569, 11.3], [5.893, 4.703, 13.016], [7.006, 9.18, 5.66], [5.868, 2.868, 6.349], [1.496, 6.551, 8.144], [10.315, 5.756, 6.315], [2.166, 9.036, 11.155], [5.941, 8.26, 9.949], [8.16, 8.385, 6.494], [6.764, 0.564, 11.362], [4.205, 0.948, 14.442], [10.125, 0.452, 6.442], [8.85, 5.644, 6.983], [2.022, 1.963, 10.575], [0.329, 9.528, 6.532], [1.237, 10.071, 10.36], [4.987, 1.571, 8.409], [7.542, 1.086, 12.662], [2.278, 7.825, 10.104], [9.874, 1.693, 7.414], [10.245, 1.244, 11.58], [3.162, 8.014, 18.617], [2.157, 7.042, 5.635], [6.026, 9.748, 12.041], [5.072, 8.68, 11.26], [2.187, 4.583, 11.133], [3.925, 8.253, 14.461], [5.635, 9.435, 7.825], [4.702, 1.822, 6.816], [6.578, 3.609, 8.711], [3.113, 8.473, 7.687], [7.046, 7.118, 15.2], [7.792, 5.629, 11.176], [1.97, 3.516, 8.722], [2.653, 3.404, 10.144], [10.328, 1.296, 8.899], [8.047, 4.34, 6.519], [5.491, 2.661, 9.512], [7.188, 3.207, 7.241], [5.518, 9.542, 6.212], [3.494, 2.14, 22.54], [10.494, 0.669, 23.933], [10.226, 1.848, 16.231], [6.99, 2.139, 22.544], [5.239, 4.626, 24.31], [5.245, 7.068, 24.36], [5.163, 8.31, 20.692], [5.246, 9.876, 24.306], [8.151, 6.255, 15.951], [1.729, 8.646, 20.771], [9.193, 0.752, 20.378], [3.518, 9.365, 20.028], [0.116, 2.323, 18.183], [3.436, 1.944, 20.157], [10.491, 4.667, 22.352], [10.488, 7.39, 22.547], [10.499, 9.918, 22.348], [8.968, 3.719, 20.72], [1.746, 9.873, 24.304], [10.514, 9.645, 20.128], [3.491, 4.668, 22.354], [1.24, 7.4, 17.531], [10.492, 2.142, 22.546], [9.465, 4.838, 15.361], [1.9, 0.905, 16.074], [3.492, 7.388, 22.55], [8.74, 4.627, 24.308], [9.086, 8.1, 20.734], [6.996, 7.386, 22.541], [4.143, 7.945, 16.6], [9.827, 6.058, 20.634], [0.686, 3.586, 15.485], [1.746, 1.815, 24.356], [3.495, 0.669, 23.931], [6.666, 7.572, 19.516], [8.738, 7.071, 24.367], [7.19, 9.637, 19.361], [3.686, 3.303, 15.784], [8.74, 3.25, 16.171], [3.498, 9.913, 22.349], [6.992, 5.92, 23.937], [8.74, 3.257, 22.835], [5.897, 7.958, 17.816], [4.34, 9.915, 16.54], [10.068, 1.391, 14.195], [5.723, 1.752, 16.543], [6.991, 0.671, 23.935], [8.742, 8.506, 22.832], [1.412, 0.77, 20.278], [1.74, 4.623, 24.308], [8.746, 9.88, 24.3], [1.798, 3.301, 20.717], [6.888, 4.19, 20.114], [1.741, 8.504, 22.832], [5.011, 0.642, 20.668], [5.058, 3.39, 20.773], [2.099, 8.486, 16.172], [5.24, 1.82, 24.362], [5.241, 3.259, 22.835], [5.245, 8.505, 22.833], [1.736, 7.065, 24.362], [6.993, 9.916, 22.352], [10.487, 5.919, 23.938], [7.002, 0.705, 20.495], [7.17, 8.717, 15.342], [1.743, 3.257, 22.832], [3.489, 5.918, 23.94], [2.998, 5.993, 17.211], [8.74, 1.819, 24.362], [6.993, 4.664, 22.353], [0.029, 2.298, 20.056], [0.474, 6.029, 16.286], [6.988, 6.849, 13.538], [5.623, 5.715, 19.562], [3.474, 0.444, 18.771], [2.307, 4.73, 15.696], [3.48, 3.045, 18.533], [9.529, 7.99, 13.289], [5.65, 2.626, 14.392], [8.883, 0.343, 16.224], [3.344, 5.253, 19.536], [8.521, 4.676, 13.582], [3.718, 1.541, 16.899], [7.044, 2.343, 19.39], [4.604, 6.491, 13.631], [8.673, 9.968, 13.932], [0.094, 8.807, 18.386], [6.815, 10.297, 17.078], [2.814, 10.107, 14.686], [0.531, 5.825, 12.838], [0.875, 3.205, 12.843], [3.044, 5.407, 14.038], [8.097, 5.942, 19.658], [0.785, 6.081, 19.437]]}, "run_times": ["melt and quench of 2 cells with the learned potential PET-MAD, 64 runs (166 atoms): 2,901 to 5,282 s each on 4 vCPUs (AMD EPYC, Intel Xeon).", "r²SCAN relaxation, 128 runs (166 atoms): 140 to 1,942 s each on 16 vCPUs (AMD EPYC, Intel Xeon).", "HSE06 single point, 4 runs (166 atoms): 425 to 568 s each on 16 vCPUs (AMD EPYC)."]}